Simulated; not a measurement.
{"formula": "CoRh2Te6", "space_group": "C2/m", "property": "plasma frequency and Fermi velocity", "method": {"name": "r²SCAN+rVV10", "program": "The DFT code and BoltzTraP2 26.3.1", "known_error": "In our tests on 28 metals, its plasma frequencies missed the measured ones by 13% in the median and were mostly too high, most of all in the magnets Fe and FeSn, at 1.7 and 2.6 times the measured."}, "notes": ["BoltzTraP2 interpolated the bands from 1990 irreducible k-points. The sums over the Fermi surface are at 300 K, without spin–orbit coupling. The plasma frequency is Drude's, unscreened. All electrons are taken to have one mean free path λ, which isn't calculated. Correlations that make electrons heavier are left out."], "caution": "The crystal's structure or ground state is in some doubt; see the notes after the results.", "structure": {"cell": {"a": 12.842, "b": 3.852, "c": 8.637, "beta": 97.1}, "sites": [["Co", "2a", 0, 0, 0], ["Rh", "4i", 0.3362, 0, 0.6693], ["Te", "4i", 0.0227, 0, 0.2965], ["Te", "4i", 0.3058, 0, 0.3601], ["Te", "4i", 0.368, 0, -0.0232]], "relaxed_in": "r²SCAN+rVV10", "starting_structure": "a calculated one from the Alexandria database"}, "values": {"plasma_frequency_eV": 4.38, "rms_fermi_velocity_1e5_m_per_s": 5.74, "resistivity_times_mean_free_path_1e-16_ohm_m2": 16.1, "lowest_plasma_frequency_eV": 3.53, "highest_plasma_frequency_eV": 5.07, "resistivity_times_mean_free_path_along_best_axis_1e-16_ohm_m2": 12.1, "resistivity_times_mean_free_path_along_worst_axis_1e-16_ohm_m2": 24.5}, "ground_state": {"method": "r²SCAN+rVV10", "program": "dft", "energy_above_hull_meV_per_atom": 36, "magnetic_order": "none"}, "notes_on_the_results": {"notes": ["The plasma frequency is 5.07 eV along b, 4.41 at 21° from the normal to the ab plane and 3.53 at 11° from [10−1], with a root mean square of 4.38. On their own k-mesh, these sums have 0.53 states per eV and atom at the Fermi level.", "The resistivity times λ is 12.1 × 10⁻¹⁶ Ω m² along b, 15.9 at 24° from the normal to the ab plane and 24.5 at 8° from [10−1], with a harmonic mean of 16.1.", "The remaining notes are on the crystal's structure and ground state.", "The crystal's relaxation moved far from the starting structure."]}, "run_times": {"this_property": ["r²SCAN+rVV10 single point with band energies, 8 runs (9 atoms, 225 k-points): from 13 s (bands at 112 k-points) to 31 s (bands at 995 k-points) on 16 vCPUs (AMD EPYC), summing to 3.2 min.", "BoltzTraP2, band interpolation and Boltzmann transport, 4 runs (9 atoms, 7 bands): from 9 s (112 irreducible k-points) to 32 s (1,990 irreducible k-points) on 4 vCPUs (AMD EPYC), summing to 61 s.", "Together these used 56 vCPU-minutes."]}}